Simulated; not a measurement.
{"formula": "Ca3PbCl8", "space_group": "R-3m", "property": "band gap", "method": {"name": "HSE06, without phonons or spin–orbit coupling, but for the values that name the coupling", "program": "dft", "known_error": "In our tests on ten halides of Tl or Pb, HSE06 without spin–orbit coupling missed the measured gap by 0.3 eV on average, either way."}, "notes": ["The change that spin–orbit coupling makes to the gap is from HSE06 made self-consistent with it.", "In our tests on five halides of Tl or Pb, HSE06's gap with the coupling was 0.4 to 1.0 eV narrower than the measured one.", "Coordinates of k are in the reciprocal axes of the conventional cell."], "values": {"band_gap_eV": 5.17, "gap_type": "indirect", "valence_top_at": "zone-boundary point k = (0, 0.5, 1)", "conduction_bottom_at": "Γ", "least_direct_gap_eV": 5.52, "least_direct_gap_at": "zone-boundary point k = (0, 0, 1.5)", "band_gap_with_spin_orbit_eV": 4.46, "least_direct_gap_with_spin_orbit_eV": 4.76}, "structure": {"cell": {"a": 8.379, "c": 16.567}, "sites": [["Ca", "9d", 0.5, 0, 0.5], ["Pb", "3b", 0, 0, 0.5], ["Cl", "6c", 0, 0, 0.2498], ["Cl", "18h", 0.1592, 0.8408, 0.0831]], "relaxed_in": "r²SCAN+rVV10", "starting_structure": "a calculated one from the Alexandria database"}, "ground_state": {"method": "r²SCAN+rVV10", "program": "dft", "energy_above_hull_meV_per_atom": 44, "band_gap_eV": 4.54, "band_gap_with_spin_orbit_eV": 3.85, "magnetic_order": "none"}, "run_times": {"this_property": ["HSE06 single point with band energies, 2 runs (12 atoms): 15 s (16 k-points, bands at 1 k-point) and 19 s (3×3×3 k-mesh, bands at 5 k-points) on 16 vCPUs.", "HSE06+SOC single point with band energies (12 atoms, 16 k-points, bands at 1 k-point): 32 s on 16 vCPUs (AMD EPYC).", "Together these used 18 vCPU-minutes."]}}